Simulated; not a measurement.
{"stack_from_the_bottom_up": "Cu(111) | PtAl2(110)", "subject": "The electrical resistance and the adhesion of a clean, sharp join of two conductors, as at the floor of a via in a chip's wiring.", "series": ["Sharp joins with Cu(111) (what changes is the other conductor, and with it the match of the lattices)", "Sharp joins with PtAl2(110) (what changes is the other conductor, and with it the match of the lattices)"], "method": {"structure": "Plane-wave PAW r²SCAN in our DFT code, at 0 K, with a smooth cutoff centred on 570 eV and no spin–orbit coupling. The slab has 115 atoms and 76 Å², with vacuum beyond it and a dipole correction. Its crystals share one plane lattice, at which each bulk was relaxed along the normal. Each lead's outer planes keep that bulk's spacing, and the upper ones move as one block. The rest was relaxed with 12 k-points in the plane and 0.2 eV of Gaussian smearing, without spin.", "search": "The learned potentials PET-MAD-XS and PET-MAD proposed forms, in 360 relaxations and short anneals. Those varied each crystal's translation and twin, and the number of each lead's atoms at its face (by whole formula units), which come from or go to its bulk. 2 of 2 independent searches ended within 0.01 J/m² of PET-MAD's lowest. r²SCAN relaxed 6 forms, and the lowest that kept both leads' crystals whole is given. The faces, their terminations and orientation, and the repeat were chosen, and not searched. The interfaces were kept sharp, so mixing and reaction weren't tried.", "resistance": "Landauer transmission at zero bias between two semi-infinite perfect crystals, from plane-wave PAW DFT in our DFT code, in r²SCAN, PBEsol, LAK (the meta-GGA of Lebeda, Aschebrock and Kümmel) and PBEsol+SOC (with spin–orbit coupling), all on one structure. The junction's potential comes from a slab of 230 atoms, with about 15 Å or more of each crystal, k-points that span 38 Å or more, a Gaussian smearing of 0.1 eV and no search for lower electronic states. Each crystal's potential comes from a bulk run of its own. The plane waves fade out smoothly around 570 eV in r²SCAN, 360 eV in PBEsol, 570 eV in LAK and 360 eV in PBEsol+SOC. The conductance per area, G, is averaged over the electrons' energies at 300 K, with the atoms at rest, and is summed over 68 inequivalent k-points in r²SCAN, on a fixed mesh of 22×6. With G₁ and G₂ the perfect crystals' ballistic conductances, the specific resistance is 1/G − (1/G₁ + 1/G₂)/2, a formula that takes the arriving electrons' directions to be randomised. 1 fΩ m² is 10⁻¹⁵ Ω m².", "adhesion": "The work of adhesion parts two materials. A bare lead is left with a perfect, pure face, for which any atoms come from or go to its bulk. Each half keeps the stack's plane lattice, and was shaken and relaxed by r²SCAN, with no search for reconstructions. The energies are single points with 24 k-points and 0.15 eV of smearing, extrapolated to none, each with a search for lower electronic states, which tries other magnetic orders in r²SCAN only. PBEsol and RPBE use r²SCAN's structures, scaled evenly to their own mean volume of the two leads."}, "checks_and_errors": {"resistance": "This method missed its lab check. On sharp joins of 27 pairs of elemental metals, the main method differed from the resistances measured in cold, mostly sputtered multilayers by a factor of 1.8 on average, with 16 too high, and several off by over threefold. A magnet counted by a quarter of the sum of its two spins' resistances. Without the 4 pairs that mix most in those samples the mean factor was 1.6. Where two pairs' measurements differ by over 75%, it ordered them rightly 83% of the time. Through a layer of h-BN it was many orders of magnitude under the one measurement, whose transferred sheet may not have been in clean contact. We found no usable measurement for a conducting liner, a residue or a compound's join. As a second code, SIESTA with TBtrans repeated 88 of our smaller junctions in PBEsol, on the same structures and by the same formula. Of those, 53 had a liner or residue, and 81 were drawn at random. It gave no result on 2 more. It hadn't finished 2 more. Our DFT code's whole resistance differed from SIESTA's by a median 1.9%, and by at most 17%.", "adhesion": "Works of adhesion missed our lab check, on 12 similar pairs, nearly all with Cu. Clean cells at 0 K differed from the measurements, most of which were made hot, by 99% of their size on average (10 too high).", "our_tests_of_these_stacks": "In 12 stacks, longer leads with refined k-points moved the resistance by under 4%, but by 9% through graphene. In eight, denser k-points moved the work by under 1%. Relaxing 4 Å more of each lead moved the work by up to 3%, and the resistance by up to 4% in six joins and by 5, 9 and 21% through three crystalline films. In 12 joins drawn at random, a search of twice the effort from another seed found a form over 0.01 J/m² lower once, by 0.02 J/m². Another orientation can change both values far more. ", "limits": "A real join is often rough, mixed or contaminated. A small repeat has no widely spaced misfit dislocations, and fixes the crystals' orientation and strain."}, "layers_in_r²SCAN": {"lower Cu": {"crystal": "fcc", "surface_cells": 14, "principal_strains_in_the_plane_percent": [0.0, -2.3], "strain_along_the_normal_percent": 0.8}, "upper PtAl2": {"crystal": "fluorite", "surface_cells": 3, "principal_strains_in_the_plane_percent": [2.4, 0.0], "strain_along_the_normal_percent": -1.2, "least_angle_between_its_closest_rows_and_those_of_the_crystal_below_deg": 4}, "atoms_added_to_the_lower_and_the_upper_lead's_perfect_face": [0, 0]}, "resistance": {"by_method": {"r²SCAN": {"specific_resistance_fOhm_m2": 0.442, "conductance_per_fOhm_m2": 0.6826, "perfect_crystal's_ballistic_conductance_per_fOhm_m2": {"lower Cu": 1.12, "upper PtAl2": 0.868}, "percent_of_channels_reflected": {"lower Cu": 39.0, "upper PtAl2": 21.4}, "percent_that_must_reflect_for_want_of_a_channel_at_the_same_wavevector_of_this_cell": {"lower Cu": 25.0, "upper PtAl2": 4.0}, "change_in_the_resistance_on_every_other_k_point_percent": 0.1}, "PBEsol": {"specific_resistance_fOhm_m2": 0.44, "conductance_per_fOhm_m2": 0.6828, "perfect_crystal's_ballistic_conductance_per_fOhm_m2": {"lower Cu": 1.12, "upper PtAl2": 0.867}, "percent_of_channels_reflected": {"lower Cu": 38.9, "upper PtAl2": 21.2}, "percent_that_must_reflect_for_want_of_a_channel_at_the_same_wavevector_of_this_cell": {"lower Cu": 25.0, "upper PtAl2": 4.0}, "change_in_the_resistance_on_every_other_k_point_percent": 1.6}, "LAK": {"specific_resistance_fOhm_m2": 0.441, "conductance_per_fOhm_m2": 0.6833, "perfect_crystal's_ballistic_conductance_per_fOhm_m2": {"lower Cu": 1.12, "upper PtAl2": 0.869}, "percent_of_channels_reflected": {"lower Cu": 38.9, "upper PtAl2": 21.4}, "percent_that_must_reflect_for_want_of_a_channel_at_the_same_wavevector_of_this_cell": {"lower Cu": 25.0, "upper PtAl2": 4.0}, "change_in_the_resistance_on_every_other_k_point_percent": -0.6}, "PBEsol+SOC": {"specific_resistance_fOhm_m2": 0.475, "conductance_per_fOhm_m2": 0.6582, "perfect_crystal's_ballistic_conductance_per_fOhm_m2": {"lower Cu": 1.12, "upper PtAl2": 0.837}, "percent_of_channels_reflected": {"lower Cu": 41.2, "upper PtAl2": 21.4}, "percent_that_must_reflect_for_want_of_a_channel_at_the_same_wavevector_of_this_cell": {"lower Cu": 28.0, "upper PtAl2": 3.0}, "change_in_the_resistance_on_every_other_k_point_percent": 0.2}}, "range_across_methods_as_percent_of_their_mean": 7.7, "what_it_adds_to_a_via_of_10_by_10_nm_in_r²SCAN_ohm": 4.42, "specific_resistance_if_the_join_scattered_every_electron_at_random_from_r²SCAN's_leads_fOhm_m2": 1.02}, "adhesion": {"lower Cu | upper PtAl2": {"work_of_adhesion_J_m2": {"r²SCAN": 2.57, "PBEsol": 2.71, "RPBE": 1.91}, "work_functions_of_the_parted_faces_in_r²SCAN_eV": {"lower half": 4.91, "upper half": 4.52}}}, "other_low_forms": [{"r²SCAN_energy_over_the_given_form_J_m2": 0.023, "r²SCAN_specific_resistance_fOhm_m2": 0.449}], "bonds_and_charges_in_r²SCAN": {"lower Cu | upper PtAl2": {"spacing_of_the_two_first_layers_A": 2.17, "their_ranges_of_heights_A": [0.19, 0.04], "pairs_of_the_two_materials": {"Cu-Al": {"shortest_A": 2.5, "within_3.04_A": {"per_nm2": 23.8, "mean_A": 2.63}}, "Cu-Pt": {"shortest_A": 2.56, "within_3.22_A": {"per_nm2": 13.2, "mean_A": 2.71}}}, "atoms_at_the_interface": {"lower Cu": {"Cu": {"atoms": 14, "mean_bader_charge_e": -0.16}}, "upper PtAl2": {"Al": {"atoms": 6, "mean_bader_charge_e": 1.87}, "Pt": {"atoms": 3, "mean_bader_charge_e": -2.98}}}}, "the leads' deeper relaxed planes": {"lower Cu": {"Cu": {"atoms": 28, "mean_bader_charge_e": 0.0}}, "upper PtAl2": {"Al": {"atoms": 12, "mean_bader_charge_e": 2.02}, "Pt": {"atoms": 6, "mean_bader_charge_e": -4.08}}}, "net_bader_charge_e_per_nm2": {"lower Cu": -2.9, "upper PtAl2": 2.9}}, "structure": {"about": "The relaxed slab. Its first 28 atoms and its next 18 are perfect crystal, which the lower and the upper lead continue.", "cell_A": [[4.2777, 0.0, 0.0], [0.0, 17.7082, 0.0], [0.0, 0.0, 32.0]], "atoms_A": [["Cu", 2.731, 5.059, 8.581], ["Cu", 0.592, 6.324, 8.581], ["Cu", 2.731, 7.589, 8.581], ["Cu", 0.592, 8.854, 8.581], ["Cu", 2.731, 10.119, 8.581], ["Cu", 0.592, 11.384, 8.581], ["Cu", 2.731, 12.649, 8.581], ["Cu", 0.592, 13.914, 8.581], ["Cu", 2.731, 15.178, 8.581], ["Cu", 0.592, 16.443, 8.581], ["Cu", 2.731, 0.0, 8.581], ["Cu", 0.592, 1.265, 8.581], ["Cu", 2.731, 2.53, 8.581], ["Cu", 0.592, 3.795, 8.581], ["Cu", 3.414, 6.324, 6.5], ["Cu", 1.275, 7.589, 6.5], ["Cu", 3.414, 8.854, 6.5], ["Cu", 1.275, 10.119, 6.5], ["Cu", 3.414, 11.384, 6.5], ["Cu", 1.275, 12.649, 6.5], ["Cu", 3.414, 13.914, 6.5], ["Cu", 1.275, 15.178, 6.5], ["Cu", 3.414, 16.443, 6.5], ["Cu", 1.275, 0.0, 6.5], ["Cu", 3.414, 1.265, 6.5], ["Cu", 1.275, 2.53, 6.5], ["Cu", 3.414, 3.795, 6.5], ["Cu", 1.275, 5.059, 6.5], ["Al", 1.772, 17.384, 23.16], ["Al", 1.772, 5.579, 23.16], ["Al", 1.772, 11.481, 23.16], ["Al", 1.772, 14.372, 23.16], ["Al", 1.772, 2.567, 23.16], ["Al", 1.772, 8.469, 23.16], ["Pt", 3.911, 12.927, 23.16], ["Pt", 3.911, 1.121, 23.16], ["Pt", 3.911, 7.024, 23.16], ["Al", 3.911, 2.627, 25.223], ["Al", 3.911, 8.53, 25.223], ["Al", 3.911, 14.433, 25.223], ["Al", 3.911, 17.323, 25.223], ["Al", 3.911, 5.518, 25.223], ["Al", 3.911, 11.421, 25.223], ["Pt", 1.772, 15.878, 25.223], ["Pt", 1.772, 4.073, 25.223], ["Pt", 1.772, 9.975, 25.223], ["Cu", 0.525, 1.246, 14.936], ["Cu", 2.666, 2.509, 14.849], ["Cu", 0.543, 3.779, 14.792], ["Cu", 2.763, 5.091, 14.768], ["Cu", 0.684, 6.328, 14.854], ["Cu", 2.887, 7.577, 14.875], ["Cu", 0.8, 8.826, 14.791], ["Cu", 2.995, 10.124, 14.809], ["Cu", 0.857, 11.399, 14.832], ["Cu", 2.978, 12.658, 14.918], ["Cu", 0.789, 13.912, 14.847], ["Cu", 2.859, 15.137, 14.748], ["Cu", 0.608, 16.452, 14.759], ["Cu", 2.695, 17.69, 14.856], ["Cu", 1.31, 2.518, 12.756], ["Cu", 3.455, 3.782, 12.716], ["Cu", 1.332, 5.043, 12.731], ["Cu", 3.504, 6.315, 12.735], ["Cu", 1.394, 7.568, 12.74], ["Cu", 3.547, 8.844, 12.736], ["Cu", 1.423, 10.117, 12.739], ["Cu", 3.567, 11.389, 12.752], ["Cu", 1.427, 12.658, 12.756], ["Cu", 3.544, 13.912, 12.732], ["Cu", 1.368, 15.193, 12.721], ["Cu", 3.481, 16.46, 12.704], ["Cu", 1.327, 0.022, 12.745], ["Cu", 3.455, 1.267, 12.774], ["Cu", 2.032, 3.785, 10.651], ["Cu", 4.178, 5.054, 10.646], ["Cu", 2.047, 6.314, 10.656], ["Cu", 4.192, 7.58, 10.657], ["Cu", 2.06, 8.845, 10.657], ["Cu", 4.206, 10.114, 10.66], ["Cu", 2.068, 11.382, 10.663], ["Cu", 4.205, 12.644, 10.663], ["Cu", 2.058, 13.913, 10.658], ["Cu", 4.188, 15.177, 10.645], ["Cu", 2.039, 16.45, 10.646], ["Cu", 4.177, 0.009, 10.653], ["Cu", 2.039, 1.266, 10.667], ["Cu", 4.173, 2.521, 10.656], ["Al", 3.864, 8.523, 17.008], ["Al", 3.89, 14.418, 16.997], ["Al", 3.976, 2.608, 17.013], ["Al", 3.934, 5.523, 17.001], ["Al", 3.842, 11.426, 17.014], ["Al", 3.954, 17.35, 17.004], ["Pt", 1.834, 4.062, 16.992], ["Pt", 1.693, 9.974, 17.012], ["Pt", 1.789, 15.888, 16.978], ["Al", 1.741, 11.473, 19.032], ["Al", 1.812, 17.364, 19.022], ["Al", 1.779, 5.557, 19.021], ["Al", 1.751, 8.479, 19.032], ["Al", 1.744, 14.397, 19.014], ["Al", 1.808, 2.579, 19.03], ["Pt", 3.904, 7.019, 19.017], ["Pt", 3.882, 12.933, 19.019], ["Pt", 3.947, 1.119, 19.028], ["Al", 3.918, 14.423, 21.088], ["Al", 3.933, 2.62, 21.092], ["Al", 3.907, 8.519, 21.087], ["Al", 3.887, 11.432, 21.088], ["Al", 3.909, 17.33, 21.092], ["Al", 3.911, 5.528, 21.088], ["Pt", 1.759, 9.975, 21.116], ["Pt", 1.774, 15.877, 21.113], ["Pt", 1.782, 4.074, 21.115]]}, "run_times": ["r²SCAN relaxation of a bulk crystal, in our DFT code (1 atoms): 6 s on 8 vCPUs (AMD EPYC).", "r²SCAN relaxation of a bulk crystal, in our DFT code (3 atoms): 19 s on 16 vCPUs (Intel Xeon).", "r²SCAN relaxation of the bulk crystals on their common plane lattice, in our DFT code (3 atoms): 52 s on 16 vCPUs (AMD EPYC).", "search for the stack's forms with the learned potentials PET-MAD-XS and PET-MAD, 2 runs (115 atoms): 435 to 533 s each on 16 vCPUs (AMD EPYC).", "r²SCAN relaxation of the stack, in our DFT code, 6 runs (113 to 118 atoms): 311 to 1,190 s each on 16 vCPUs (AMD EPYC, Intel Xeon).", "r²SCAN single point of a strained bulk crystal, in our DFT code, 2 runs (1 to 3 atoms): 68 to 470 s each on 16 vCPUs (Intel Xeon).", "r²SCAN single point, in our DFT code, 2 runs (115 atoms): 66 to 67 s each on one H100.", "r²SCAN relaxation of one of the parted halves, in our DFT code, 2 runs (45 to 70 atoms): 51 to 182 s each on 16 vCPUs (AMD EPYC).", "r²SCAN single point, in our DFT code, 2 runs (45 to 70 atoms): 596 to 1,014 s each on 16 vCPUs (AMD EPYC, Intel Xeon).", "PBEsol relaxation of a bulk crystal, in our DFT code (1 atoms): 5 s on 8 vCPUs (AMD EPYC).", "PBEsol relaxation of a bulk crystal, in our DFT code (3 atoms): 12 s on 16 vCPUs (AMD EPYC).", "PBEsol single point, in our DFT code, 2 runs (45 to 70 atoms): 352 to 517 s each on 16 vCPUs (AMD EPYC, Intel Xeon).", "RPBE relaxation of a bulk crystal, in our DFT code (1 atoms): 5 s on 8 vCPUs (AMD EPYC).", "RPBE relaxation of a bulk crystal, in our DFT code (3 atoms): 20 s on 16 vCPUs (Intel Xeon).", "RPBE single point, in our DFT code, 2 runs (45 to 70 atoms): 211 to 1,475 s each on 16 vCPUs (Intel Xeon).", "PBEsol single point, in our DFT code (115 atoms): 34 s on one H100.", "RPBE single point, in our DFT code (115 atoms): 33 s on one H100.", "r²SCAN transmission in our DFT code, 2 runs (230 atoms): 138 to 166 s each on one H100.", "PBEsol transmission in our DFT code (230 atoms): 81 s on one H100.", "LAK transmission in our DFT code (230 atoms): 146 s on one H100.", "PBEsol+SOC transmission in our DFT code (230 atoms): 407 s on one H100."]}